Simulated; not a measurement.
{"formula": "Li3P7", "space_group": "P2_12_12_1", "property": "lattice thermal conductivity", "of": {"temperature_K": 300}, "method": {"name": "the phonons' Boltzmann equation with three-phonon, four-phonon and isotope scattering, and wave-like tunnelling between branches, on forces from r²SCAN", "program": "The DFT code, phono3py 4.13 and FourPhonon 1.3, with our own scripts for the force constants", "known_error": "In our test of r²SCAN near 300 K on 7 crystals with such strongly damped phonons, it was typically a factor of 1.4 from the measured value, and mostly too low."}, "notes": ["The conductivity is a mean over directions, for the perfect lattice as it is at 0 K, whether or not that survives to this temperature.", "The force constants were fitted to the forces in 70 randomly displaced supercells, with Born charges found by perturbation theory with r²SCAN.", "The strongest bonds set the cubic forces' share, which says little of a loosely held atom.", "The carriers' medians are weighted by the heat that each mode carries, and that of the free path needn't be the product of the other two. These medians follow whichever modes still carry the heat, so more scattering can raise them.", "Branches are counted from the lowest at each wavevector.", "The phonons' mesh has 125 wavevectors, and a listed mode's share of the heat is that of all its equivalent wavevectors together. The modes nearest Γ also stand for the longer waves that the mesh misses, so their shares, and those of the lowest frequencies, depend on the mesh. The four-phonon rates are sampled at random, so the lifetime and share of a mode that is scattered mostly that way can be far off.", "Tunnelling between branches is in the conductivity, and is left out of the shares of the heat and of the medians.", "An element's sites are numbered in the order in which the structure lists them.", "Wavevectors q are in the reciprocal axes of the conventional cell.", "The remaining notes are on the crystal's structure and ground state.", "The gap in r²SCAN is typically 20 to 30% too narrow, by our tests."], "caution": "Some of these results are doubtful; see the notes after them.", "structure": {"cell": {"a": 7.625, "b": 9.831, "c": 10.536}, "sites": [["Li", "4a", 0.0703, 0.0255, 0.0147], ["Li", "4a", 0.0977, 0.801, 0.8093], ["Li", "4a", 0.1508, 0.6929, 0.3161], ["P", "4a", 0.0334, 0.9298, 0.2343], ["P", "4a", 0.0339, 0.9436, 0.566], ["P", "4a", 0.0945, 0.6334, 0.0048], ["P", "4a", 0.1265, 0.2816, 0.0046], ["P", "4a", 0.1366, 0.0483, 0.3882], ["P", "4a", 0.1841, 0.4287, 0.6178], ["P", "4a", 0.218, 0.3747, 0.1805]], "relaxed_in": "r²SCAN", "starting_structure": "a calculated one from the Materials Project"}, "values": {"conductivity_W_per_m_K": 0.86, "conductivity_by_axis_W_per_m_K": {"a": 0.92, "b": 0.86, "c": 0.78}, "isotopically_pure_conductivity_W_per_m_K": 0.86, "conductivity_in_100_nm_grains_W_per_m_K": 0.74, "conductivity_by_axis_within_one_100_nm_grain_W_per_m_K": {"a": 0.8, "b": 0.73, "c": 0.7}, "frequency_below_which_heat_is_carried_in_100_nm_grains_cm-1": {"50%": 38, "90%": 88}, "percent_of_heat_by_the_lowest_three_branches_in_100_nm_grains": 67, "lattice_thermal_diffusivity_mm2_per_s": 0.48, "isochoric_heat_capacity_MJ_per_m3_K": 1.77, "heat_carriers": {"median_free_path_nm": 16, "median_speed_km_per_s": 2.2, "median_lifetime_ps": 6.7, "percent_of_heat_capacity_that_carries_half_the_heat": 0.44}, "frequency_below_which_heat_is_carried_cm-1": {"50%": 31, "90%": 80}, "percent_of_heat_by_frequency_cm-1": {"0 to 40": 60, "40 to 60": 19, "60 to 80": 11, "80 to 100": 4, "100 to 120": 1, "over 120": 5}, "percent_of_heat_by_branch": {"1": 23, "2": 36, "3": 13, "4": 4, "5": 2, "6": 2, "7 to 120": 20}, "modes_that_carry_the_most_heat": [{"branch": 2, "at": "q = (0, 1/5, 0)", "equivalent_wavevectors": 2, "frequency_cm-1": 21, "speed_km_per_s": 2.9, "lifetime_ps": 31, "percent_of_heat": 6.6}, {"branch": 2, "at": "q = (1/5, 0, 0)", "equivalent_wavevectors": 2, "frequency_cm-1": 26, "speed_km_per_s": 2.9, "lifetime_ps": 22, "percent_of_heat": 6.2}, {"branch": 3, "at": "q = (0, 1/5, 0)", "equivalent_wavevectors": 2, "frequency_cm-1": 29, "speed_km_per_s": 4.1, "lifetime_ps": 10, "percent_of_heat": 4.3}, {"branch": 2, "at": "q = (1/5, 0, 1/5)", "equivalent_wavevectors": 4, "frequency_cm-1": 30, "speed_km_per_s": 2.6, "lifetime_ps": 12, "percent_of_heat": 4.2}, {"branch": 3, "at": "q = (0, 0, 1/5)", "equivalent_wavevectors": 2, "frequency_cm-1": 27, "speed_km_per_s": 4.0, "lifetime_ps": 10, "percent_of_heat": 3.6}, {"branch": 2, "at": "q = (0, 1/5, 1/5)", "equivalent_wavevectors": 4, "frequency_cm-1": 26, "speed_km_per_s": 2.7, "lifetime_ps": 12, "percent_of_heat": 3.6}, {"branch": 1, "at": "q = (1/5, 1/5, 1/5)", "equivalent_wavevectors": 8, "frequency_cm-1": 30, "speed_km_per_s": 2.1, "lifetime_ps": 8.2, "percent_of_heat": 3.4}, {"branch": 2, "at": "q = (1/5, 1/5, 1/5)", "equivalent_wavevectors": 8, "frequency_cm-1": 32, "speed_km_per_s": 2.4, "lifetime_ps": 6.8, "percent_of_heat": 3.3}], "heat_capacity_weighted_anharmonic_linewidth_percent_of_frequency": 4.9, "that_linewidth_without_four_phonon_scattering_percent": 3.2, "cubic_forces_at_classical_thermal_displacements_percent_of_harmonic": 18, "four_phonon_percent_of_heat_carrying_phonons_scattering": 22, "tunnelling_percent_of_conductivity": 34}, "ground_state": {"method": "r²SCAN", "program": "dft", "energy_above_hull_meV_per_atom": 3, "magnetic_order": "none"}, "notes_on_the_results": {"notes": ["The conductivity would be 23% higher without four-phonon scattering, and unchanged in the relaxation-time approximation.", "Our own correction for the longest sound waves, which phono3py's mesh samples poorly, gives 14% of the conductivity.", "The grains' walls are taken to scatter every phonon. The conductivity in grains includes 0.29 W/(m K) of tunnelling, which was calculated again with the walls' scattering added to the modes' widths. The values by axis within one grain include tunnelling.", "Tunnelling isn't calculated again for the mean values without four-phonon scattering and with one isotope of each element, but is held at 0.29 W/(m K).", "By the fitted force constants, the lowest optical mode at Γ is 38 cm⁻¹, with 85% of its kinetic energy on P (27% on P4 and 17% on P1) and 15% on Li; and the lowest mode of the waves that double the cell, at q = (0, 0, 1/2), is 37 cm⁻¹, with 92% of its kinetic energy on P (17% on P5 and 15% on P3). Under 40 cm⁻¹ the fit can be off by tens of cm⁻¹, and can hide a weak instability. A mode can be low because its atoms are heavy, so these shares needn't show which atom is held most loosely.", "At 300 K its phonons are strongly damped. Heat then also shifts their frequencies, which is left out, and can change the value by a third or more.", "A separate calculation of its harmonic spectrum, by frozen waves, found no imaginary mode at its own wavevectors."]}, "run_times": {"this_property": ["Drawing of randomly displaced supercells: 5 s on 4 vCPUs (AMD EPYC).", "r²SCAN single point, 74 runs: from 9 s (120 atoms, 4 k-points) to 68 s (200 atoms, 4 k-points) on 16 vCPUs, summing to 33 min.", "r²SCAN DFPT permittivity and Born charges with their ground state (40 atoms, 24 k-points, further k-points of its own for the field's response): 64 s on 16 vCPUs (AMD EPYC).", "phono3py and FourPhonon, phonon Boltzmann transport with three-phonon scattering and randomly sampled four-phonon processes, after a fit of force constants to given forces (40 atoms, 125 three-phonon q-points): 16 min on 16 vCPUs (AMD EPYC).", "Together these used 13 vCPU-hours."]}}